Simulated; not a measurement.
{"formula": "Ni3InSnSe2", "space_group": "R-3m", "property": "orbital make-up of the electronic states", "method": {"name": "r²SCAN, with Löwdin's projections of the states", "program": "our DFT code", "known_error": "In our tests on 61 crystals, our DFT code and VASP agreed within 0.05 eV on a centre and 1 point on a share nine times in ten, but another choice of orbitals often changes a share by 10 to 60% of itself, and typically moves a centre by 0.1 eV, or by 0.3 for an early metal's d and 0.7 for a metal's p."}, "notes": ["Our DFT code projects the states on free atoms' orbitals, made orthogonal by Löwdin's method, and our own script averages over energy, so counts and shares are approximate.", "A shell's centre is the mean energy of the middle 80% of its filled states, over all its element's atoms, and its marks are the means around their 10% and 90% points. Its count includes its share of the bonds, so a formally empty shell has one too.", "Energies are from the Fermi level, and states are counted down to −12 eV, or −17 for In 5s, In 5p, Sn 5s, Sn 5p and Se 4p. A shell may have gaps between its marks, so its centre is a mean and needn't be a level. Weight in a distant band can pull a mark far out, and the centre too.", "Densities of states are of both spins, and are converged to about 5%, except beside narrow peaks and in dips. Those at the Fermi level are averaged over about 0.1 eV, so beside a steep edge they take in its tail.", "The rest of the states lies in shells that aren't named, such as most elements' outer s, or in no orbital, as between the atoms. Most metals' empty p shells aren't projected on, so their neighbours' counts and shares take in part of that weight.", "These states are calculated without spin–orbit coupling, which would split In 5p, Se 4p and Sn 5p."], "values": {"filled_shells": {"Ni 3d": {"electrons_per_atom": 8.9, "centre_eV": -2.12, "lower_mark_eV": -3.9, "upper_mark_eV": -0.9}, "In 5s": {"electrons_per_atom": 1.4, "centre_eV": -5.73, "lower_mark_eV": -7.9, "upper_mark_eV": -2.4}, "In 5p": {"electrons_per_atom": 1.9, "centre_eV": null, "lower_mark_eV": null, "upper_mark_eV": -1.3}, "Sn 5s": {"electrons_per_atom": 1.7, "centre_eV": -7.48, "lower_mark_eV": -9.2, "upper_mark_eV": -2.4}, "Sn 5p": {"electrons_per_atom": 2.5, "centre_eV": -3.92, "lower_mark_eV": -8.4, "upper_mark_eV": -1.4}, "Se 4p": {"electrons_per_atom": 4.4, "centre_eV": -4.56, "lower_mark_eV": -7.3, "upper_mark_eV": -1.4}}, "states_at_the_fermi_level_per_eV_per_atom": 0.49, "mean_states_per_eV_per_atom_in_ranges_from_the_fermi_level": {"−1.5 to 0 eV": 0.86, "−0.3 to 0 eV": 0.43, "0 to 0.3 eV": 0.52, "0 to 1.5 eV": 0.42}, "shares_at_the_fermi_level_percent": {"Ni 3d": 55, "Se 4p": 17, "Sn 5p": 8, "In 5s": 7, "In 5p": 6, "Sn 5s": 3, "the rest": 4}, "states_at_the_fermi_level_per_eV_per_atom_of_its_element": {"Ni 3d": 0.62, "In 5s": 0.25, "In 5p": 0.19, "Sn 5s": 0.089, "Sn 5p": 0.28, "Se 4p": 0.29}}, "structure": {"cell": {"a": 5.442, "c": 13.991}, "sites": [["Ni", "9d", 0.5, 0, 0.5], ["In", "3a", 0, 0, 0], ["Sn", "3b", 0, 0, 0.5], ["Se", "6c", 0, 0, 0.2849]], "relaxed_in": "r²SCAN", "starting_structure": "a calculated one, made by putting other elements into a structure from the Materials Project or the Crystallography Open Database and relaxing it with the learned potential PET-OMat"}, "ground_state": {"method": "r²SCAN", "program": "our DFT code", "energy_above_hull_meV_per_atom": 64, "magnetic_order": "none"}, "notes_on_the_results": {"notes": ["Part of In 5p lies far down, among the s bands, which pull its lower mark down to −11.7 eV, and can pull its centre too, which comes out at −4.11 eV, so neither is given as a value.", "Within 1.5 eV of the Fermi level the density of states, per eV and atom and averaged over about 0.1 eV, is highest (2.04) at the lower end of that range. Within 1.5 eV of the Fermi level it is lowest (0.20) at −0.85 eV."]}, "run_times": {"this_property": ["Our DFT code, r²SCAN single point with density of states (7 atoms, 8×8×8 k-mesh, 15×15×15 k-mesh for the density of states): 19 s on 16 vCPUs (AMD EPYC)."]}}